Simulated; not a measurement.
{"subject": "A step of wet etching: the Si–Si bond of Si(SiH₃)₂(OH)–SiH₃, attacked in water by F⁻, with no further water molecules", "context": "The cluster is a free molecule that stands for one site of silicon, with no lattice to hold it. The etchant is met in ammonium fluoride and buffered HF. Clusters and etchants are crossed systematically, so this needn't be a workable etch, and one step's rate isn't a film's etch rate.", "cluster_smiles": "O[Si:1]([SiH3])([SiH3])[SiH3:2]", "etchant_smiles": "[F-:3]", "numbered_atoms": "1 is the centre, 2 leaves it, and 3 or an atom like it attacks. Protons on N, O, S and halogens are free to move, so the names are of the starting forms.", "total_charge": -1, "method": {"search": "A learned potential (OrbMol-v2), with a correction for the solvent that we fitted to DFT, searched at random for the complexes, intermediates and saddles, with protons passing directly or by way of the other molecules. It kept only paths on which the named etchant breaks the named bond, though a water may bind the centre too, and which leave the cluster's other bonds whole. So an attack by another of the molecules, on another bond or on a capping group may be faster. Most of that search ran on a quicker network that we taught to copy the potential, which then refined the lowest. All structures are closed shells, so no path by way of radicals, or of the solid's own electrons and holes, was searched.", "structures_and_vibrations": "B3LYP-D4 in PySCF, in a C-PCM continuum of water with SMD's radii (but at least 2 Å for metals), then converged the lowest candidates, followed each saddle downhill to both its ends by relaxations in short steps, and gave the vibrations, by differences of its forces. Its basis is def2-SVP on H to F, and def2-TZVP on heavier atoms without the main groups' f functions, with diffuse functions on N, chalcogens and halogens. Every structure, vibration and energy here is from DFT or beyond. ", "energies": "Final energies are single points by PySCF, in the def2-TZVPD basis with density fitting, in SMD's continuum of water at 25 °C, with SMD18's radii for Br and I and at least 2 Å for each metal. Elements past Kr have def2's scalar-relativistic core potentials, and there is no other relativity, no spin–orbit coupling and no counterpoise correction. The second continuum is C-PCM, with 1.2 times the van der Waals radii (1.32 Å for H, and at least 2.4 Å for metals) and no surface tensions. The values in a vacuum are on the same structures. There most ions with two or more negative charges don't bind their last electrons, which only the basis holds in. CCSD(T) is a composite estimate of its basis limit in a vacuum, with ωB97M-V's solvation energy added: Hartree–Fock in quadruple zeta, MP2's correlation extrapolated from triple and quadruple zeta (both by PySCF), and Psi4's DLPNO-CCSD(T) less its local MP2 in triple zeta, with its normal cut-offs, but for a tight one on pairs and looser ones on triples. The bases are jun-cc-pV(n+d)Z for H, B to F and Al to Cl, cc-pwCVnZ for the d block, and aug-cc-pwCVnZ less its highest diffuse shell for the heavier p block, with core potentials from Cu on. The d block's outer cores and the heavier p block's d shells are correlated, and other cores are frozen. On 14 small reactions of ours, the local approximation was 0.014 eV (0.6% of their mean size) from canonical CCSD(T) on average, and at most 0.04 eV (3%), and bound every complex a little too weakly.", "charges_and_bond_orders": "Charges, Wiberg's bond orders (both in intrinsic atomic orbitals) and frontier levels are ωB97M-V's in SMD. Atoms are numbered by their lines in that point's own structure, and angles are in degrees.", "free_energies": "A free energy adds to each method's energy the zero-point and thermal terms of a rigid rotor and harmonic oscillator, with Grimme's free-rotor entropy for soft modes, at 1 mol/L. Each state is the lowest arrangement that was found for it, with no symmetry number or entropy of conformers, so values are for one bond. Changes of conformer and of hydrogen bonds, the moves of protons away from an intermediate's centre or within the reactants' and products' complexes, and a metal's uptake of water are all taken to be fast.", "barriers_and_rates": "The barrier is the largest rise in free energy along the path, from the separate reactants, their complex, or any intermediate that is reached before that rise's top. B3LYP-D4, with estimated thermal terms, judges which minima off the path are so reached. But where such a minimum seemed deep enough to raise the barrier, and its way in lay within about 30 kJ/mol of that top, ωB97M-V at 25 °C settles it for all methods. Every method's barrier is along the path that is lowest by ωB97M-V, which needn't be its own lowest. Rates are Eyring's, with no tunnelling or recrossing. The continuum is that of pure water at 25 °C at every temperature, which is a rough stand-in for a hot or concentrated bath, and its own entropy is counted in the energy. Bringing molecules together costs a gas's entropy here, so a barrier from the separate reactants probably grows too fast with temperature, by roughly 15 kJ/mol in 100 K, and these rates give no reliable activation energy."}, "known_errors": "These calculations missed their check against measurements, in every method. On 31 measured rates of molecules in water, ωB97M-V's barriers are 13 kJ/mol (17%) off on average, which is over a hundredfold in rate. It orders 49 of 53 clearly different pairs of molecules' rates rightly, but its differences are about as far off as the measured ones are large. Against 19 etch rates of Si, Ge and their compounds, each taken as one site's barrier, it's 27 kJ/mol (30%) off, and orders only 16 of 21 clear pairs rightly, so it doesn't predict selectivities. Its 22 activation energies are 30 kJ/mol (51%) too low on average. No molecule tested an oxidation, fluoride's attack on Si, or any bond of Si or Ge but Si–O, and nothing tested HfO₂, ZrO₂, a low-k film or any III–V compound but AlN. For Si–Si and Si–H bonds, ωB97M-V's barriers are 4 kJ/mol (5%) off on average against five etch rates of silicon, in baths with no oxidant. The continuum alone hydrates a small ion too weakly, so with few waters the separate reactants lie too high, by tens of kJ/mol where there are none, and the levels above them are too low. The barrier can still be much higher, with so little water to carry a proton or hydrate the group that leaves. In our own tests, three new searches in place of the one, with an earlier and less thorough way of following them up, moved 102 barriers by 4 kJ/mol (6%) on average, 13 of them by over 10, and by at most 26. Converging and vibrating the structures again in a triple-zeta basis on every atom moved 21 smaller cases' barriers by 1.2 kJ/mol (1.4%) on average, and by at most 4. The forces leave out the grid's response. Adding it, on a finer grid, moved 34 structures' free energies by 0.3 kJ/mol on average (0.4% of a typical barrier), and by at most 3.", "separate_reactants": {"about": "The zero of every level is the cluster alone at 1 mol/L, and the etchant together with its waters at 1 mol/L, each in the continuum.", "cluster": {"centre": "Si2", "centre's_charge": 0.52, "centre's_neighbours": [{"atoms": "Si2–Si5", "group": "SiH₃, which leaves", "length_ang": 2.355, "bond_order": 0.95, "charge": 0.36}, {"atoms": "Si2–O1", "group": "OH", "length_ang": 1.682, "bond_order": 0.74, "charge": -0.9, "hydrogen_bonds_accepted": 0, "angle_from_the_leaving_atom": 111}, {"atoms": "Si2–Si3", "group": "SiH₃", "length_ang": 2.348, "bond_order": 0.97, "charge": 0.39, "angle_from_the_leaving_atom": 110}, {"atoms": "Si2–Si4", "group": "SiH₃", "length_ang": 2.355, "bond_order": 0.95, "charge": 0.36, "angle_from_the_leaving_atom": 109}], "highest_filled_eV": -9.275, "lowest_empty_eV": 0.667}, "etchant_with_its_waters": {"molecules": "F⁻", "highest_filled_eV": -10.196}}, "mechanism": "associative: the centre takes a new group, and the bond breaks afterwards", "lowest_path_found": [{"point": "the reactants' complex", "molecules": "Si₄H₁₀O + F⁻", "free_energy_at_25_C_kJ_per_mol": {"ωB97M-V": -36.8, "PBE0-D3(BJ)": -42.8, "r²SCAN-D4": -50.3, "LC-ωPBE-D3(BJ)": -34.4, "CCSD(T)": -38.4, "ωB97M-V in C-PCM": -37.5}, "energy_without_thermal_terms_by_ωB97M-V_kJ_per_mol": -58.1, "centre": "Si2", "centre's_charge": 0.56, "centre's_neighbours": [{"atoms": "Si2–Si5", "group": "SiH₃, which leaves", "length_ang": 2.359, "bond_order": 0.94, "charge": 0.33}, {"atoms": "Si2–O1", "group": "OH", "length_ang": 1.643, "bond_order": 0.82, "charge": -0.98, "hydrogen_bonds_accepted": 0, "angle_from_the_leaving_atom": 113}, {"atoms": "Si2–Si3", "group": "SiH₃", "length_ang": 2.358, "bond_order": 0.94, "charge": 0.33, "angle_from_the_leaving_atom": 107}, {"atoms": "Si2–Si4", "group": "SiH₃", "length_ang": 2.351, "bond_order": 0.96, "charge": 0.36, "angle_from_the_leaving_atom": 107}]}, {"point": "saddle 1", "what": "Between the two ends of its descents, Si2–F6 forms.", "unstable_mode_per_cm": "124i", "that_mode_mostly_changes": ["Si2–F6"], "free_energy_at_25_C_kJ_per_mol": {"ωB97M-V": -16.3, "PBE0-D3(BJ)": -9.5, "r²SCAN-D4": -20.9, "LC-ωPBE-D3(BJ)": -5.9, "CCSD(T)": -11.1, "ωB97M-V in C-PCM": -16.4}, "energy_without_thermal_terms_by_ωB97M-V_kJ_per_mol": -47.9, "centre": "Si2", "centre's_charge": 0.62, "centre's_neighbours": [{"atoms": "Si2–Si5", "group": "SiH₃, which leaves", "length_ang": 2.342, "bond_order": 0.94, "charge": 0.36}, {"atoms": "Si2–O1", "group": "OH", "length_ang": 1.688, "bond_order": 0.72, "charge": -0.92, "hydrogen_bonds_accepted": 0, "angle_from_the_leaving_atom": 116}, {"atoms": "Si2–Si3", "group": "SiH₃", "length_ang": 2.369, "bond_order": 0.92, "charge": 0.3, "angle_from_the_leaving_atom": 106}, {"atoms": "Si2–Si4", "group": "SiH₃", "length_ang": 2.343, "bond_order": 0.94, "charge": 0.36, "angle_from_the_leaving_atom": 112}, {"atoms": "Si2–F6", "group": "F", "length_ang": 2.35, "bond_order": 0.12, "charge": -0.8, "hydrogen_bonds_accepted": 0, "angle_from_the_leaving_atom": 76}]}, {"point": "intermediate 1", "what": "an adduct", "molecules": "Si₄H₁₀OF⁻", "free_energy_at_25_C_kJ_per_mol": {"ωB97M-V": -46.5, "PBE0-D3(BJ)": -41.2, "r²SCAN-D4": -51.9, "LC-ωPBE-D3(BJ)": -30.6, "CCSD(T)": -42.7, "ωB97M-V in C-PCM": -47.7}, "energy_without_thermal_terms_by_ωB97M-V_kJ_per_mol": -75.7, "centre": "Si2", "centre's_charge": 0.83, "centre's_neighbours": [{"atoms": "Si2–Si5", "group": "SiH₃, which leaves", "length_ang": 2.356, "bond_order": 0.91, "charge": 0.29}, {"atoms": "Si2–O1", "group": "OH", "length_ang": 1.712, "bond_order": 0.67, "charge": -0.92, "hydrogen_bonds_accepted": 0, "angle_from_the_leaving_atom": 123}, {"atoms": "Si2–Si3", "group": "SiH₃", "length_ang": 2.485, "bond_order": 0.75, "charge": 0.14, "angle_from_the_leaving_atom": 91}, {"atoms": "Si2–Si4", "group": "SiH₃", "length_ang": 2.356, "bond_order": 0.91, "charge": 0.29, "angle_from_the_leaving_atom": 115}, {"atoms": "Si2–F6", "group": "F", "length_ang": 1.79, "bond_order": 0.38, "charge": -0.69, "hydrogen_bonds_accepted": 0, "angle_from_the_leaving_atom": 92}]}, {"point": "saddle 2", "what": "Between the two ends of its descents, Si2–Si5 breaks.", "unstable_mode_per_cm": "62i", "that_mode_mostly_changes": ["Si2–Si5"], "free_energy_at_25_C_kJ_per_mol": {"ωB97M-V": -18.7, "PBE0-D3(BJ)": -10.0, "r²SCAN-D4": -21.0, "LC-ωPBE-D3(BJ)": 8.1, "CCSD(T)": -16.0, "ωB97M-V in C-PCM": -20.9}, "energy_without_thermal_terms_by_ωB97M-V_kJ_per_mol": -40.3, "centre": "Si2", "centre's_charge": 1.13, "centre's_neighbours": [{"atoms": "Si2–Si5", "group": "SiH₃, which leaves", "length_ang": 3.73, "bond_order": 0.07, "charge": -0.29}, {"atoms": "Si2–O1", "group": "OH", "length_ang": 1.653, "bond_order": 0.74, "charge": -0.94, "hydrogen_bonds_accepted": 0, "angle_from_the_leaving_atom": 63}, {"atoms": "Si2–Si3", "group": "SiH₃", "length_ang": 2.358, "bond_order": 0.92, "charge": 0.31, "angle_from_the_leaving_atom": 74}, {"atoms": "Si2–Si4", "group": "SiH₃", "length_ang": 2.36, "bond_order": 0.92, "charge": 0.31, "angle_from_the_leaving_atom": 88}, {"atoms": "Si2–F6", "group": "F", "length_ang": 1.643, "bond_order": 0.6, "charge": -0.59, "hydrogen_bonds_accepted": 0, "angle_from_the_leaving_atom": 163}]}, {"point": "intermediate 2", "what": "an intermediate with the bond broken and a new group on the centre", "molecules": "Si₃H₇OF + SiH₃⁻", "free_energy_at_25_C_kJ_per_mol": {"ωB97M-V": -29.1, "PBE0-D3(BJ)": -21.3, "r²SCAN-D4": -34.7, "LC-ωPBE-D3(BJ)": -2.6, "CCSD(T)": -26.2, "ωB97M-V in C-PCM": -31.2}, "energy_without_thermal_terms_by_ωB97M-V_kJ_per_mol": -47.5, "centre": "Si2", "centre's_charge": 1.1, "centre's_neighbours": [{"atoms": "Si2–Si5", "group": "SiH₃, which leaves", "length_ang": 4.036, "bond_order": 0, "charge": -0.24}, {"atoms": "Si2–O1", "group": "OH", "length_ang": 1.636, "bond_order": 0.83, "charge": -0.94, "hydrogen_bonds_accepted": 0, "angle_from_the_leaving_atom": 49}, {"atoms": "Si2–Si3", "group": "SiH₃", "length_ang": 2.35, "bond_order": 0.94, "charge": 0.34, "angle_from_the_leaving_atom": 149}, {"atoms": "Si2–Si4", "group": "SiH₃", "length_ang": 2.359, "bond_order": 0.93, "charge": 0.3, "angle_from_the_leaving_atom": 68}, {"atoms": "Si2–F6", "group": "F", "length_ang": 1.649, "bond_order": 0.58, "charge": -0.6, "hydrogen_bonds_accepted": 0, "angle_from_the_leaving_atom": 102}]}, {"point": "saddle 3", "what": "Between the two ends of its descents, H7 moves from O1 to Si5.", "unstable_mode_per_cm": "1027i", "that_mode_mostly_changes": ["O1–H7", "Si5–H7"], "free_energy_at_25_C_kJ_per_mol": {"ωB97M-V": -26.3, "PBE0-D3(BJ)": -22.1, "r²SCAN-D4": -41.0, "LC-ωPBE-D3(BJ)": -3.1, "CCSD(T)": -23.4, "ωB97M-V in C-PCM": -26.4}, "energy_without_thermal_terms_by_ωB97M-V_kJ_per_mol": -36.4, "centre": "Si2", "centre's_charge": 1.11, "centre's_neighbours": [{"atoms": "Si2–Si5", "group": "SiH₃, which leaves", "length_ang": 3.989, "bond_order": 0, "charge": -0.05}, {"atoms": "Si2–O1", "group": "OH", "length_ang": 1.616, "bond_order": 0.91, "charge": -1.0, "hydrogen_bonds_accepted": 0, "angle_from_the_leaving_atom": 45}, {"atoms": "Si2–Si3", "group": "SiH₃", "length_ang": 2.354, "bond_order": 0.93, "charge": 0.33, "angle_from_the_leaving_atom": 146}, {"atoms": "Si2–Si4", "group": "SiH₃", "length_ang": 2.364, "bond_order": 0.91, "charge": 0.28, "angle_from_the_leaving_atom": 70}, {"atoms": "Si2–F6", "group": "F", "length_ang": 1.656, "bond_order": 0.56, "charge": -0.61, "hydrogen_bonds_accepted": 0, "angle_from_the_leaving_atom": 106}], "other_changing_bonds": [{"atoms": "O1–H7", "length_ang": 1.196, "bond_order": 0.43}, {"atoms": "Si5–H7", "length_ang": 1.882, "bond_order": 0.49}]}, {"point": "the products' complex", "molecules": "Si₃H₆OF⁻ + SiH₄", "free_energy_at_25_C_kJ_per_mol": {"ωB97M-V": -112.9, "PBE0-D3(BJ)": -89.3, "r²SCAN-D4": -112.3, "LC-ωPBE-D3(BJ)": -88.8, "CCSD(T)": -113.1, "ωB97M-V in C-PCM": -100.2}, "energy_without_thermal_terms_by_ωB97M-V_kJ_per_mol": -131.3, "centre": "Si2", "centre's_charge": 1.15, "centre's_neighbours": [{"atoms": "Si2–Si5", "group": "SiH₄, which leaves", "length_ang": 4.286, "bond_order": 0, "charge": 0.58}, {"atoms": "Si2–O1", "group": "O", "length_ang": 1.577, "bond_order": 1.11, "charge": -1.2, "hydrogen_bonds_accepted": 0}, {"atoms": "Si2–Si3", "group": "SiH₃", "length_ang": 2.372, "bond_order": 0.87, "charge": 0.25}, {"atoms": "Si2–Si4", "group": "SiH₃", "length_ang": 2.373, "bond_order": 0.87, "charge": 0.24}, {"atoms": "Si2–F6", "group": "F", "length_ang": 1.669, "bond_order": 0.53, "charge": -0.61, "hydrogen_bonds_accepted": 0}]}], "barrier": {"at_25_C_kJ_per_mol": {"ωB97M-V": 27.8, "PBE0-D3(BJ)": 33.3, "r²SCAN-D4": 30.9, "LC-ωPBE-D3(BJ)": 42.5, "CCSD(T)": 27.4, "ωB97M-V in C-PCM": 26.9}, "range_over_the_methods_kJ_per_mol": 15.6, "that_range_as_percent_of_ωB97M-V's_barrier": 56, "by_ωB97M-V_it_runs": "from intermediate 1 to saddle 2", "its_parts_by_ωB97M-V_kJ_per_mol": {"energy_in_a_vacuum": 38.5, "the_continuum": -3.2, "zero_point_energy": -5.9, "thermal_enthalpy": -0.4, "minus_T_times_entropy": -1.3}, "the_same_rise_by_the_structures'_B3LYP-D4_kJ_per_mol": 26.6}, "rates": [{"celsius": 25, "barrier_by_ωB97M-V_kJ_per_mol": 27.8, "log10_of_the_rate_per_second_with_1_mol_per_L_of_etchant": {"ωB97M-V": 7.9, "PBE0-D3(BJ)": 7.0, "r²SCAN-D4": 7.4, "LC-ωPBE-D3(BJ)": 5.3, "CCSD(T)": 8.0, "ωB97M-V in C-PCM": 8.1}}, {"celsius": 80, "barrier_by_ωB97M-V_kJ_per_mol": 27.7, "log10_of_the_rate_per_second_with_1_mol_per_L_of_etchant": {"ωB97M-V": 8.8, "PBE0-D3(BJ)": 7.8, "r²SCAN-D4": 8.3, "LC-ωPBE-D3(BJ)": 6.5, "CCSD(T)": 8.7, "ωB97M-V in C-PCM": 8.9}}], "net_reaction": {"about": "That bond's reaction with the neutral reagent, between separate molecules in the continuum with no explicit water, each at 1 mol/L but for water, which is pure. Against eight measured equilibria, ωB97M-V's net reactions are 28 kJ/mol (109%) too favourable for the four in which HF replaces a borate's OH, and 6 (47%) off on average for the rest. Against the NBS tables (Wagman et al., J. Phys. Chem. Ref. Data 11, Suppl. 2, 1982), ωB97M-V in SMD hydrates a lone HF 14 kJ/mol (43%) too weakly, and a water 4 kJ/mol (16%) too strongly, which by itself makes the side with HF too high.", "smiles": "F + O[Si]([SiH3])([SiH3])[SiH3] >> O[Si](F)([SiH3])[SiH3] + [SiH4]", "free_energy_at_25_C_kJ_per_mol": {"ωB97M-V": -133.3, "PBE0-D3(BJ)": -108.3, "r²SCAN-D4": -126.1, "LC-ωPBE-D3(BJ)": -116.9, "CCSD(T)": -126.3, "ωB97M-V in C-PCM": -134.7}, "energy_without_thermal_terms_by_ωB97M-V_kJ_per_mol": -126.2}, "starts_in_the_search": 12691, "series": ["Si–SiH₃, with OH or SiH₃ on the centre, in which what changes is the number of SiH₃ groups on the centre", "Si(OH)–SiH₃, with SiH₃ or GeH₃ on the centre, in which what changes is the number of GeH₃ groups on the centre", "M(OH) with three M′H₃ groups, one of which leaves, in which what changes is the elements M and M′", "Si(SiH₃)(OH)R–SiH₃, in which what changes is the group R on the centre", "Si(SiH₃)₂(OH)–SiH₃ with each etchant"], "structures_ang": {"the separate cluster": ["O 1.769 0.957 -0.796", "Si 0.400 0.199 -0.180", "Si 0.738 -2.098 -0.523", "Si 0.139 0.630 2.121", "Si -1.545 0.896 -1.312", "H 1.812 1.925 -0.749", "H 1.955 -2.570 0.191", "H -0.440 -2.839 0.001", "H 0.890 -2.403 -1.970", "H 1.317 0.153 2.893", "H -0.026 2.088 2.373", "H -1.073 -0.075 2.619", "H -1.761 2.358 -1.143", "H -2.724 0.178 -0.758", "H -1.449 0.602 -2.767"], "the reactants' complex": ["O -0.294 -0.317 -1.957", "Si -0.108 -0.182 -0.330", "Si -1.292 1.645 0.579", "Si -0.911 -2.130 0.711", "Si 2.147 0.084 0.310", "F 0.404 1.489 -3.360", "H 0.024 0.503 -2.587", "H -2.753 1.540 0.310", "H -0.822 2.941 0.014", "H -1.101 1.696 2.055", "H -0.170 -3.339 0.255", "H -2.356 -2.348 0.424", "H -0.746 -2.018 2.187", "H 2.256 0.162 1.794", "H 2.736 1.331 -0.255", "H 2.985 -1.058 -0.151"], "saddle 1": ["O -0.174 -0.964 1.914", "Si -0.037 -0.206 0.412", "Si -2.226 -0.545 -0.430", "Si 1.400 -1.246 -1.119", "Si 0.270 2.115 0.464", "F 2.080 0.050 1.397", "H 0.713 -0.853 2.314", "H -2.343 0.065 -1.789", "H -3.298 0.078 0.403", "H -2.601 -1.984 -0.584", "H 2.052 -2.430 -0.493", "H 0.692 -1.752 -2.335", "H 2.468 -0.333 -1.610", "H 0.368 2.593 1.872", "H 1.499 2.543 -0.259", "H -0.862 2.870 -0.156"], "intermediate 1": ["O 0.646 0.037 -2.160", "Si -0.281 0.049 -0.721", "Si 1.889 -0.151 0.475", "Si -1.049 -1.928 0.306", "Si -0.774 2.026 0.463", "F -1.750 0.198 -1.732", "H 0.092 0.102 -2.953", "H 2.688 -1.373 0.111", "H 2.848 0.978 0.212", "H 1.822 -0.211 1.974", "H -0.783 -1.874 1.774", "H -0.298 -3.117 -0.201", "H -2.498 -2.262 0.149", "H -0.500 1.833 1.918", "H 0.117 3.143 0.024", "H -2.170 2.551 0.360"], "saddle 2": ["O -0.689 2.008 -0.213", "Si -0.182 0.788 -1.206", "Si -1.483 -1.169 -1.009", "Si 2.142 0.399 -1.082", "Si -0.384 0.047 2.444", "F -0.460 1.418 -2.699", "H -0.680 1.632 0.722", "H -0.815 -2.137 -0.101", "H -2.839 -0.863 -0.484", "H -1.634 -1.822 -2.341", "H 2.659 -0.082 -2.393", "H 2.434 -0.636 -0.057", "H 2.867 1.647 -0.720", "H 0.739 -0.982 2.484", "H -1.524 -0.892 2.827", "H -0.150 0.645 3.829"], "intermediate 2": ["O -1.445 0.187 -0.687", "Si -0.644 -0.874 0.266", "Si -1.976 -1.339 2.145", "Si 1.554 -0.171 0.757", "Si 0.715 1.785 -2.449", "F -0.484 -2.299 -0.550", "H -0.822 0.751 -1.301", "H -3.337 -1.779 1.735", "H -2.099 -0.112 2.976", "H -1.357 -2.409 2.972", "H 1.542 1.231 1.247", "H 2.461 -0.277 -0.415", "H 2.104 -1.032 1.842", "H 0.354 2.785 -3.543", "H 1.672 0.924 -3.265", "H 1.762 2.630 -1.732"], "saddle 3": ["O 0.293 -0.116 1.540", "Si 0.003 1.031 0.440", "Si 1.743 2.617 0.401", "Si -0.492 0.138 -1.693", "Si -0.942 -2.829 0.780", "F -1.352 1.884 0.860", "H -0.175 -1.185 1.279", "H 1.437 3.738 -0.529", "H 1.978 3.186 1.756", "H 3.002 1.968 -0.058", "H -1.764 -0.633 -1.708", "H 0.607 -0.754 -2.149", "H -0.621 1.242 -2.686", "H -0.505 -3.433 -0.538", "H -2.446 -2.839 0.602", "H -0.765 -4.017 1.703"], "the products' complex": ["O 2.030 0.745 2.406", "Si 1.102 0.508 1.153", "Si 1.641 1.846 -0.730", "Si -1.215 0.670 1.645", "Si -0.966 -2.275 -1.366", "F 1.258 -1.040 0.552", "H -0.709 -0.881 -1.793", "H 0.788 1.549 -1.916", "H 3.061 1.665 -1.152", "H 1.460 3.293 -0.419", "H -1.501 1.957 2.344", "H -1.672 -0.427 2.547", "H -2.084 0.636 0.434", "H -2.024 -2.856 -2.235", "H 0.266 -3.088 -1.508", "H -1.436 -2.303 0.038"]}, "run_times": ["search by a learned potential (OrbMol-v2) plus a model of solvation, 3 runs (12 to 16 atoms): 21 to 1,196 s each on 16 vCPUs (AMD EPYC, Intel Xeon).", "convergence of saddles, with the descents to their ends, by B3LYP-D4 in C-PCM water, in PySCF, 3 runs (16 atoms): 432 to 572 s each on 4 vCPUs (Intel Xeon).", "relaxation of the lowest candidates by B3LYP-D4 in C-PCM water, in PySCF, 9 runs (1 to 16 atoms): 10 to 260 s each on 4 vCPUs (AMD EPYC, Intel Xeon).", "vibrations by B3LYP-D4 in C-PCM water, in PySCF, 8 runs (15 to 16 atoms): 125 to 237 s each on 16 vCPUs (AMD EPYC, Intel Xeon).", "search by a learned potential (OrbMol-v2) plus a model of solvation, 2 runs (2 to 5 atoms): 11 to 16 s each on 4 vCPUs (AMD EPYC).", "vibrations by B3LYP-D4 in C-PCM water, in PySCF, 3 runs (2 to 12 atoms): 7 to 212 s each on 4 vCPUs (AMD EPYC).", "def2-TZVPD single points in PySCF, in four functionals in SMD water, and in ωB97M-V also in C-PCM and a vacuum, 12 runs (1 to 16 atoms): 8 to 318 s each on 4 vCPUs (AMD EPYC)."]}